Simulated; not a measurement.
{"formula": "BaScIO6", "space_group": "P312", "property": "refractive index and optical absorption", "method": {"name": "r²SCAN by independent particles, moved to HSE06's gap, without excitons, local fields, phonons or spin–orbit coupling", "program": "dft", "known_error": "In our tests on 54 crystals with direct gaps over 1.2 eV, it missed the refractive index measured below the gap by 3% on average, while Abbe numbers were about a quarter too high, and absorption near the edge was often only half the measured."}, "notes": ["If p, d or f levels of I form a band edge, spin–orbit coupling mixes them, which can brighten a weak or forbidden transition, though not one that parity forbids.", "The remaining notes are on the crystal's structure and ground state.", "The gap in r²SCAN is typically 20 to 30% too narrow, by our tests."], "structure": {"cell": {"a": 5.383, "c": 5.669}, "sites": [["Ba", "1a", 0, 0, 0], ["Sc", "1d", "1/3", "2/3", 0.5], ["I", "1f", "2/3", "1/3", 0.5], ["O", "6l", 0.3979, 0.031, 0.6908]], "relaxed_in": "r²SCAN", "starting_structure": "a calculated one, made by putting other elements into a structure from the Materials Project or the Crystallography Open Database and relaxing it with the learned potential PET-OMat"}, "values": {"refractive_index_at_long_wavelengths": 1.8, "electronic_permittivity": 3.23, "refractive_index_at_589_nm": 1.82, "refractive_index_at_589_nm_by_polarisation": {"across c": 1.84, "along c": 1.79}, "birefringence_at_long_wavelengths": 0.051, "birefringence_at_589_nm": 0.056, "abbe_number": 42, "onset_of_direct_absorption_at_1_per_μm_eV": 5.1, "onset_above_band_gap_eV": 0.73, "onset_of_direct_absorption_at_10_per_μm_eV": 5.52, "direct_absorption_at_589_nm_per_μm": 0, "efficiency_of_an_ideal_solar_cell_0.5_μm_thick_by_direct_absorption_percent": 0.0}, "ground_state": {"method": "r²SCAN", "program": "dft", "energy_above_hull_meV_per_atom": 0, "magnetic_order": "none"}, "notes_on_the_results": {"notes": ["Every transition is moved up by 1.19 eV, which makes the least direct gap 4.37 eV, as in HSE06. That is also its band gap.", "The transition across r²SCAN's least direct gap, at Γ, is weak: its Kane energy 2|p|²/m is 0.07 eV, as a mean over polarisations (0.00 across c and 0.21 along c). The first transition at that point whose mean Kane energy is 1 eV or more lies 1.10 eV higher.", "Direct absorption that is under 1 per μm, but can still matter in a thick piece, begins at the least direct gap of 4.37 eV.", "The polarisations' onsets lie close together: their spread, from where one reaches 1 per μm to where all do, is 0.05 eV.", "Up to 11 eV, the mean ε₂, smoothed by 0.1 eV, has peaks of 1.9 at 6.0 eV, 4.1 at 8.6 eV, 3.7 at 9.0 eV and 8.7 at 10.6 eV.", "The onsets share the error of HSE06's gap. In our tests on crystals other than halides to which it gave 4 to 6 eV, HSE06 missed 14 measured band gaps by 0.4 eV on average, nearly always too narrow, and 28 edges of absorption by as much, either way."]}, "run_times": {"this_property": ["HSE06 single point with band energies (9 atoms, 4×4×4 k-mesh, bands at 1 k-point): 12 s on 16 vCPUs (Intel Xeon).", "r²SCAN single point with independent-particle optics (9 atoms, 150 k-points, 75-point k-mesh for the optics, 77 bands, k·p interpolation between the k-points): 28 s on 4 vCPUs (AMD EPYC).", "r²SCAN single point with independent-particle optics (9 atoms, 150 k-points, 1 k-point for the optics, 26 empty bands): 13 s on 4 vCPUs (AMD EPYC).", "Together these used 5.9 vCPU-minutes."]}}